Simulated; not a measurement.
{"property": "formation energy and charge levels of a defect in a 2D semiconductor or insulator", "host": "monolayer PtS₂ (1T)", "formula": "PtS2", "defect": "an adatom of Li", "symbol": "Li_ad", "series": ["Adatoms on monolayer PtS₂, with what is put in changing", "Monolayers with Li as an adatom, with the host changing"], "method": "Plane-wave PAW DFT in our DFT code, on a free-standing monolayer that repeats only in its plane, with no symmetry and no vibrations. r²SCAN+rVV10 made 88 rough relaxations in a cell of 36 sites at one k-point, from different sites, remade bonds, random moves and net spins, and from the lowest neutral shapes among 120 relaxations in a learned potential. The search had no starts from the learned potential PET-MAD. In 3,051 other cases its starts gave a neutral form over 0.1 eV (4% of a typical gap) below the other first starts' in 1.0%, and such a form of another defect in 2.4%. That test covered only neutral states. r²SCAN+rVV10 relaxed the lowest few at each charge in the main cell of 75 sites at Γ, and HSE06, which has no dispersion here, relaxed the lowest few of those, and each charge's shape at the next. r²SCAN+rVV10 also tried HSE06's lowest. rev-vdW-DF2 relaxed only r²SCAN+rVV10's lowest, or failing that HSE06's. Each of these three functionals has its own lattice, which is held. Forces were brought under 0.025 eV/Å. The charges from −2 to +2 were tried. The screened hybrid is a single point on HSE06's structure. It is r²SCAN with a share of exact exchange that follows the sheet's calculated screening, from 7% at short range to 100% at long range. Spin–orbit coupling is only in the values that name it, which are single points with any moment along the normal. Each listed charge's lowest state in the main cell was tested by our DFT code's search for lower electronic states. A charged cell is corrected to a lone defect by our own form of the dielectric-slab correction (after Komsa and others, Phys. Rev. X 4, 031044), with r²SCAN+rVV10's static polarisabilities and the far atoms' potentials.", "lab_check_and_known_error": "This kind missed its lab check for levels, sites and ionisation energies, and passed it for the type of doping. The levels were measured by tunnelling in Mo and W dichalcogenides on substrates, while these sheets are free, and are themselves uncertain by 0.1 to 0.35 eV. With spin–orbit shifts added, HSE06's one-electron levels missed 21 measured depths by 0.30 eV on average (14% of the gap, against a mark of 10%), mostly by being shallower, and ordered 87% of clearly different pairs rightly. Its charge transition levels missed 12 by 0.29 eV (15%), the screened hybrid's by 0.27 (14%), and both ordered only 55% rightly. HSE06 had the measured type of doping in 24 of 26 cases, and the site, shape or spin in 10 of 14, some of them measured on thicker crystals, and two hosts' ionisation energies missed by 3% on average. Before doubtful measurements were set aside those were 25 of 29, 10 of 15 and, for three hosts, 6%. No formation energy was checked against a measurement. In r²SCAN+rVV10, and mostly in Mo and W dichalcogenides, a cell about twice as large moved formation energies and levels by 0.02 eV on average (under 1% of the mean energy or gap), though a shallow carrier's can move by 0.2. In that functional VASP repeated 49 formation energies to 0.02 eV on average (0.7% of their mean size), and 99 levels to under 0.01 eV (0.3% of the gap). In 59 cases from across this kind, a search with three times the starts found an HSE06 state that was over 0.1 eV lower (4% of a typical gap) at 10 of 195 charges, by up to 0.85 eV, though at none in a Mo or W dichalcogenide.", "definitions": "A defect counts as named while its guests stay near their sites and no other atom leaves its own by most of a bond. Other defects of the same atoms, such as swaps, weren't searched in full. Charge transition levels are thermodynamic, between the lowest shapes and spins found at each charge, and include the weakly screened energy of charging a sheet in vacuum. Of the band gaps, only the screened hybrid's and G₀W₀'s have that energy too, so a level just beyond another method's edge (a negative depth) can be inside a free sheet's gap. The screened hybrid's depths can be a few tenths of an eV too large, as its gap is mostly wider than G₀W₀'s and lacks spin–orbit coupling. A substrate or a dielectric would narrow the gap, and make donors and acceptors shallower. A carrier spreads over the cell if its mean weight on the outer half of the atoms is over 60% of that on all. A charge that is only such a carrier isn't counted, and a method that doesn't hold a charge has no value for its levels. A defect that is positive at mid-gap acts as a donor, and one that is negative as an acceptor, while a neutral one may still be a deep trap. There two charges are given where a level lies within 0.1 eV, and a neutral defect's spread carrier counts as given up. The screening length is 2π times the in-plane polarisability. One-electron levels are Kohn–Sham eigenvalues above that method's valence band, aligned by the far atoms with no charge correction. They're among the ten bands on either side of the last filled one, less those that spread over the cell. Without spin or spin–orbit coupling each holds two electrons. HSE06's solid reservoirs have r²SCAN+rVV10's cells, which are scaled to its own minimum unless they hold layers, chains or molecules. In a limit that is rich in one of the host's elements, the monolayer sets the other's, and no further compound is considered. A method in which the monolayer is unstable against its elements has no such limits. Heights count from the bent sheet, and nearest atoms are in Å from the defect's middle, with z along the normal. Moments are Hirshfeld's. A small v is a vacancy.", "notes": ["HSE06 suits metals poorly, so its formation energies that rest on metallic Pt are less sure, though the levels don't rest on that. In HSE06, r²SCAN+rVV10 and rev-vdW-DF2 that metal has a cohesion of about 4.9, 6.1 and 5.9 eV an atom.", "At the charge +2, r²SCAN+rVV10 didn't hold a further hole at the defect.", "In r²SCAN+rVV10 the level to the charge -2 lies well inside the conduction band, and isn't listed."], "host_values": {"lattice_constants_Å": {"HSE06": [3.525], "r²SCAN+rVV10": [3.524], "rev-vdW-DF2": [3.551]}, "bonds_in_HSE06_Å": {"Pt–S": [2.38]}, "band_gap_eV": {"HSE06": 2.69, "screened hybrid": 3.16, "r²SCAN+rVV10": 2.06, "rev-vdW-DF2": 1.76, "r²SCAN+rVV10 with spin–orbit coupling": 2.02, "G₀W₀ from r²SCAN, on HSE06's structure": 3.03}, "valence_band_from_the_vacuum_eV": {"HSE06": -7.02, "screened hybrid": -7.26, "r²SCAN+rVV10": -6.68, "rev-vdW-DF2": -6.56, "r²SCAN+rVV10 with spin–orbit coupling": -6.6}, "static_screening_length_in_r²SCAN+rVV10_Å": 37.1, "carriers_trapped_by_the_perfect_sheet": {"about": "In the same cells and methods, the sheet with no defect was searched for a pair of holes or of electrons that traps itself, from joined atoms and broken bonds, and in HSE06 for a single carrier, from a few distortions. A positive depth means that they are lower trapped than in the band, and a negative one that the state is metastable. No barrier to trapping was calculated, and none of this was checked against a measurement.", "states": [{"carriers": "an electron", "structure_in_HSE06": "No bond is made or broken. The largest moment is 0.37 μB, on Pt.", "transition": "(0/-1)", "below_the_conduction_band_eV": {"HSE06": -0.29, "screened hybrid": 0.0}}, {"carriers": "a hole", "structure_in_HSE06": "No bond is made or broken. The largest moment is 0.27 μB, on S.", "transition": "(+1/0)", "above_the_valence_band_eV": {"HSE06": -0.38}}]}, "formation_energy_eV_per_formula_unit": {"HSE06": -1.43, "r²SCAN+rVV10": -1.1, "rev-vdW-DF2": -0.99}}, "formation_energy_when_neutral_eV": {"from bcc Li": {"HSE06": -0.64, "r²SCAN+rVV10": -0.73, "rev-vdW-DF2": -0.66}}, "energy_released_as_the_free_neutral_atom_joins_the_sheet_eV": {"HSE06": 2.19, "r²SCAN+rVV10": 2.35, "rev-vdW-DF2": 2.22}, "charge_with_the_Fermi_level_at_mid_gap": {"HSE06": "+1", "screened hybrid": "+1", "r²SCAN+rVV10": "+1", "rev-vdW-DF2": "+1"}, "charges_stable_within_the_gap": {"HSE06": [1, 0, -1], "screened hybrid": [1, 0, -1]}, "charge_transition_levels": [{"transition": "(+1/0)", "from_the_vacuum_eV": {"HSE06": -5.15, "screened hybrid": -5.19, "r²SCAN+rVV10": -5.18, "rev-vdW-DF2": -5.25, "r²SCAN+rVV10 with spin–orbit coupling": -5.16}, "above_the_valence_band_eV": {"HSE06": 1.87, "screened hybrid": 2.08, "r²SCAN+rVV10": 1.5, "rev-vdW-DF2": 1.31, "r²SCAN+rVV10 with spin–orbit coupling": 1.44}, "below_the_conduction_band_eV": {"HSE06": 0.82, "screened hybrid": 1.09, "r²SCAN+rVV10": 0.56, "rev-vdW-DF2": 0.45, "r²SCAN+rVV10 with spin–orbit coupling": 0.57}}, {"transition": "(0/-1)", "from_the_vacuum_eV": {"HSE06": -4.52, "screened hybrid": -4.49, "r²SCAN+rVV10": -4.47, "rev-vdW-DF2": -4.62, "r²SCAN+rVV10 with spin–orbit coupling": -4.44}, "above_the_valence_band_eV": {"HSE06": 2.5, "screened hybrid": 2.77, "r²SCAN+rVV10": 2.21, "rev-vdW-DF2": 1.94, "r²SCAN+rVV10 with spin–orbit coupling": 2.16}, "below_the_conduction_band_eV": {"HSE06": 0.19, "screened hybrid": 0.39, "r²SCAN+rVV10": -0.15, "rev-vdW-DF2": -0.18, "r²SCAN+rVV10 with spin–orbit coupling": -0.15}}], "agreement_of_the_methods": "HSE06, r²SCAN+rVV10 and rev-vdW-DF2 agree on the sign of the formation energy from the elements, and span 0.09 eV, or 12% of the largest. HSE06, screened hybrid, r²SCAN+rVV10 and rev-vdW-DF2 agree on its charge at mid-gap. From the vacuum, the 4 functionals' (+1/0) levels span 0.10 eV, or 4% of HSE06's gap. From the vacuum, the 4 functionals' (0/-1) levels span 0.15 eV, or 6% of HSE06's gap.", "states": [{"charge": 1, "method": "HSE06", "net_spin_μB": 0, "structure": "One Li lies 1.49 Å beyond the sheet's outer plane of atoms, in line with a site of Pt along the normal, with 3 S at 2.50 (×2) and 2.52 Å and 1 Pt at 2.76 Å.", "Bader_charges_e": ["Li +0.92"], "one_electron_levels_in_the_gap_eV": {"HSE06": ["2.62: empty, 57% on S, 40% on Pt", "2.66 (×2): empty, 60% on S, 38% on Pt"], "r²SCAN+rVV10 with spin–orbit coupling": ["1.93 (×6): empty"]}, "charge_correction_eV": 0.97, "nearest_atoms": ["Li 0.00 0.00 2.73", "S -1.74 -1.01 1.24", "S 0.01 2.02 1.24", "S 1.76 -1.01 1.24", "Pt 0.01 0.00 -0.04"], "next_states_found": [{"higher_by_eV": {"HSE06": 0.12}, "net_spin_μB": 0, "structure": "One Li lies 1.54 Å beyond the sheet's outer plane of atoms, in line with a site of S on the sheet's far side along the normal, with 3 S at 2.53 Å."}]}, {"charge": 0, "method": "HSE06", "net_spin_μB": 1, "structure": "One Li lies 1.28 Å beyond the sheet's outer plane of atoms, in line with a site of Pt along the normal, with 3 S at 2.41 and 2.48 (×2) Å and 1 Pt at 2.61 Å.", "largest_moments_μB": ["Pt 0.40", "S 0.25", "S 0.17"], "Bader_charges_e": ["Li +0.90"], "one_electron_levels_in_the_gap_eV": {"HSE06": ["1.46: up, filled, 63% on S, 36% on Pt", "0.21: down, filled, 78% on S, 21% on Pt"], "r²SCAN+rVV10 with spin–orbit coupling": ["0.02 (×3): filled", "0.11: filled", "1.51: filled", "1.99 (×2): empty"]}, "nearest_atoms": ["Li 0.00 0.00 2.51", "S 1.86 -1.08 1.43", "S -0.14 2.08 1.17", "S -1.87 -0.92 1.17", "Pt -0.11 0.07 -0.10"], "next_states_found": [{"higher_by_eV": {"HSE06": 0.11}, "net_spin_μB": 1, "structure": "One Li lies 1.49 Å beyond the sheet's outer plane of atoms, in line with a site of S on the sheet's far side along the normal, with 3 S at 2.39 and 2.48 (×2) Å."}, {"higher_by_eV": {"HSE06": 0.12}, "net_spin_μB": 1, "structure": "One Li lies 1.45 Å beyond the sheet's outer plane of atoms, in line with a site of Pt along the normal, with 3 S at 2.37, 2.43 and 2.57 Å and 1 Pt at 2.72 Å."}]}, {"charge": -1, "method": "HSE06", "net_spin_μB": 0, "structure": "One Li lies 1.05 Å beyond the sheet's outer plane of atoms, with 3 S at 2.34 and 2.51 (×2) Å and 1 Pt at 2.48 Å. Of the host's atoms, these have drawn apart: Pt–S from 2.38 to 2.89 Å and Pt–S from 2.38 to 3.20 Å. The sheet bends by 0.2 Å across the cell.", "Bader_charges_e": ["Li +0.89"], "one_electron_levels_in_the_gap_eV": {"HSE06": ["0.05 (×2): filled, 74% on S, 26% on Pt", "0.24 (×2): filled, 64% on S, 36% on Pt", "0.40: filled, 77% on S, 19% on Pt", "1.38: filled, 62% on S, 36% on Pt"], "r²SCAN+rVV10 with spin–orbit coupling": ["0.03 (×2): filled", "0.14 (×2): filled", "0.35 (×2): filled", "0.40 (×2): filled", "1.39 (×2): filled"]}, "charge_correction_eV": 0.72, "nearest_atoms": ["Li 0.00 0.00 2.27", "S 1.95 -1.13 1.66", "Pt -0.31 0.18 -0.18", "S -0.37 2.17 1.05", "S -2.06 -0.76 1.05"], "next_states_found": [{"higher_by_eV": {"HSE06": 0.4}, "net_spin_μB": 2, "structure": "One Li lies 1.26 Å beyond the sheet's outer plane of atoms, in line with a site of Pt along the normal, with 3 S at 2.37 and 2.44 (×2) Å and 1 Pt at 2.57 Å."}]}], "lowest_neutral_shapes_of_the_search": [{"method": "r²SCAN+rVV10, roughly, in the small cell", "above_the_lowest_eV": 0.0, "net_spin_μB": 1, "structure": "One Li lies 1.34 Å beyond the sheet's outer plane of atoms, in line with a site of Pt along the normal, with 3 S at 2.42 and 2.47 (×2) Å and 1 Pt at 2.64 Å."}, {"method": "r²SCAN+rVV10, roughly, in the small cell", "above_the_lowest_eV": 0.07, "net_spin_μB": 1, "structure": "One Li lies 1.50 Å beyond the sheet's outer plane of atoms, in line with a site of S on the sheet's far side along the normal, with 3 S at 2.46 and 2.48 (×2) Å."}], "run_times": ["r²SCAN+rVV10 single point in our DFT code (36 atoms): 13 s on 4 vCPUs (AMD EPYC).", "r²SCAN+rVV10 rough relaxations of the search, up to eight in turn, in our DFT code, 18 runs (37 atoms): 26 to 3,459 s each on 4 vCPUs (AMD EPYC 9755).", "relaxations with a learned potential, and not DFT (37 atoms): 5 s on one shared H100.", "r²SCAN+rVV10 single point in our DFT code, 5 runs (75 to 76 atoms): 23 to 71 s each on 16 vCPUs (AMD EPYC, AMD EPYC 9755, Intel Xeon 6975P-C).", "r²SCAN+rVV10 relaxation in our DFT code, 13 runs (76 atoms): 49 to 1,014 s each on 16 vCPUs (AMD EPYC 9755, Intel Xeon 6975P-C).", "HSE06 single point in our DFT code (75 atoms): 12 s on one H200.", "HSE06 relaxation in our DFT code, 11 runs (76 atoms): 10 to 25 s each on one H100.", "HSE06 search for a lower electronic state in our DFT code, 3 runs (76 atoms): 19 to 29 s each on one H100.", "r²SCAN+rVV10 search for a lower electronic state in our DFT code, 4 runs (76 atoms): 192 to 262 s each on 16 vCPUs (AMD EPYC 9755).", "screened hybrid single point in our DFT code (75 atoms): 20 s on one H200.", "screened hybrid single point with a search for a lower electronic state in our DFT code, 3 runs (76 atoms): 32 to 53 s each on one H100.", "rev-vdW-DF2 single point in our DFT code (75 atoms): 12 s on 16 vCPUs (AMD EPYC).", "rev-vdW-DF2 relaxation with a search for a lower electronic state in our DFT code, 3 runs (76 atoms): 46 to 145 s each on 16 vCPUs (AMD EPYC 9755).", "r²SCAN+rVV10 spin–orbit single point in our DFT code (75 atoms): 12 s on one H200.", "r²SCAN+rVV10 spin–orbit single point with a search for a lower electronic state in our DFT code, 3 runs (76 atoms): 15 to 23 s each on one H100."]}